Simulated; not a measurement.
{"formula": "KCaPS4", "space_group": "P2_1/m", "property": "relaxed structure and formation energy", "method": {"name": "r²SCAN+rVV10", "program": "dft"}, "notes": ["A learned potential took the relaxation's first steps, and DFT finished it. No distortion of lower symmetry was looked for, except any that an order of spins or orbitals brings, so the crystal may be unstable against one.", "The hull is built from a list of measured and predicted phases of these elements, in the same method. Most of those were relaxed by a learned potential and then loosely by DFT, which in a few left the potential's cell as it was.", "A label such as S1 counts that element's sites, in the structure's order.", "The formation energy is relative to bcc K, fcc Ca, black P (measured enthalpies usually start from red P or else from white P, which lies higher) and orthorhombic S₈.", "The gap in r²SCAN+rVV10 is typically 20 to 30% too narrow, by our tests."], "values": {"formation_energy_eV_per_atom": -1.336, "energy_above_hull_meV_per_atom": 0, "cohesive_energy_eV_per_atom": 4.05, "band_gap_eV": 3.0, "gap_is_direct": false, "least_direct_gap_eV": 3.06, "density_g_per_cm3": 2.33, "volume_Å3_per_atom": 24.32, "magnetic_order": "none", "dimensions_of_bonding": 3, "is_polar": false, "nearest_neighbours_Å": {"P–S": 2.04, "Ca–S": 2.83, "K–S": 3.24}, "neighbours": {"K": "8 S at 3.24 to 3.42 Å", "Ca": "8 S (6 at 2.83 to 2.94 and 2 at 3.43 Å) [1 more S at 3.83 Å]", "P": "4 S (2 at 2.04 and 2 at 2.05 Å)", "S1": "1 P at 2.04 Å, 3 Ca (1 at 2.84 and 2 at 3.43 Å) and 1 K at 3.25 Å", "S2": "1 P at 2.04 Å, 1 Ca at 2.83 Å and 3 K (1 at 3.26 and 2 at 3.42 Å)", "S3": "1 P at 2.05 Å, 2 Ca at 2.90 and 2.94 Å and 2 K at 3.24 and 3.31 Å"}, "shortest_distances_of_other_pairs_Å": {"Ca–P": 3.36, "K–P": 3.74}, "lowest_mixture_of_other_formulas": [{"formula": "Ca2P2S6", "space_group": "P2_1/c", "share_of_atoms": 0.429, "formation_energy_eV_per_atom": -1.264, "structure_is_from": "the Materials Project"}, {"formula": "K2PS5", "space_group": "P-1", "share_of_atoms": 0.229, "formation_energy_eV_per_atom": -0.855, "structure_is_by_analogy": true}, {"formula": "K3PS4", "space_group": "Pnma", "share_of_atoms": 0.229, "formation_energy_eV_per_atom": -1.195, "structure_is_from": "the Materials Project"}, {"formula": "CaS", "space_group": "Fm-3m", "share_of_atoms": 0.114, "formation_energy_eV_per_atom": -2.485, "structure_is_from": "the Materials Project"}], "energy_above_that_mixture_meV_per_atom": -42}, "structure": {"cell": {"a": 6.433, "b": 6.567, "c": 8.449, "beta": 107.5}, "sites": [["K", "2e", 0.2263, 0.25, 0.4329], ["Ca", "2e", 0.2668, 0.25, 0.9498], ["P", "2e", 0.7085, 0.25, 0.815], ["S", "2e", 0.8899, 0.25, 0.0592], ["S", "2e", 0.9, 0.25, 0.662], ["S", "4f", 0.4952, 0.5033, 0.2288]], "relaxed_in": "r²SCAN+rVV10", "before_relaxation": {"source": "a calculated one from the Alexandria database", "space_group": "P2_1/m", "cell": {"a": 6.531, "b": 6.663, "c": 8.707, "beta": 107}, "sites": [["K", "2e", 0.2362, 0.25, 0.4351], ["Ca", "2e", 0.2665, 0.25, 0.9509], ["P", "2e", 0.712, 0.25, 0.8206], ["S", "2e", 0.8904, 0.25, 0.057], ["S", "2e", 0.9029, 0.25, 0.6714], ["S", "4f", 0.4904, 0.5058, 0.222]]}}, "notes_on_the_results": {"notes": ["Through its 8 S, Ca shares edges with 4 Ca and 4 P, and corners with 2 Ca. Through its 4 S, P shares edges with 4 Ca. That count leaves out K.", "Another structure of this formula, one from our own calculations in space group P2_1, lies 2 meV per atom below the crystal, which counts as a tie, and has nearly the same volume.", "The relaxed crystal is itself among the listed phases, one from Alexandria.", "No moments survive from a start with parallel spins.", "The band gap is indirect, from Γ to the zone-boundary point k = (0.5, 0, 0). The least direct gap lies at the zone-boundary point k = (0.5, 0, 0). Here k is in the reciprocal axes of the conventional cell."], "on_the_method": {"known_error": "On compounds with a large volume per atom in our tests, it missed measured formation enthalpies by 0.06 eV per atom and volumes by 1.7% on average. Its competing phases and elements may have used any of our builds. Put on one zero, their energies agreed within 0.13 meV per atom in nine of ten, but about one magnetic run in fifty ended in another state."}}, "run_times": {"relaxation_and_ground_state": ["The learned potential PET-MAD, first guess at the structure, which DFT may not use (14 atoms): 14 s on 4 vCPUs (AMD EPYC).", "r²SCAN+rVV10 single point (14 atoms, 24 k-points, spin-polarised): 37 s on 4 vCPUs (Intel Xeon).", "r²SCAN+rVV10 single point (14 atoms, 120 k-points): 5 s on 16 vCPUs (AMD EPYC).", "r²SCAN+rVV10 relaxation (14 atoms, 24 k-points, 6 steps): 8 s on 16 vCPUs (AMD EPYC).", "r²SCAN+rVV10 single point with band energies, 2 runs (14 atoms, 30 k-points): 6 s (bands at 21 k-points) and 11 s (bands at 76 k-points) on 16 vCPUs (AMD EPYC).", "Together these used 11 vCPU-minutes."]}}